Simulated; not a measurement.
{"formula": "SrMgAl2Sn", "space_group": "Imm2", "property": "plasma frequency and Fermi velocity", "method": {"name": "r²SCAN", "program": "The DFT code and BoltzTraP2 26.3.1", "known_error": "In our tests on 28 metals, its plasma frequencies missed the measured ones by 13% in the median and were mostly too high, most of all in the magnets Fe and FeSn, at 1.7 and 2.6 times the measured."}, "notes": ["BoltzTraP2 interpolated the bands from 5503 irreducible k-points. The sums over the Fermi surface are at 300 K, without spin–orbit coupling. The plasma frequency is Drude's, unscreened. All electrons are taken to have one mean free path λ, which isn't calculated. Correlations that make electrons heavier are left out."], "values": {"plasma_frequency_eV": 3.05, "rms_fermi_velocity_1e5_m_per_s": 5.5, "resistivity_times_mean_free_path_1e-16_ohm_m2": 31.2, "lowest_plasma_frequency_eV": 2.58, "highest_plasma_frequency_eV": 3.48, "resistivity_times_mean_free_path_along_best_axis_1e-16_ohm_m2": 26.0, "resistivity_times_mean_free_path_along_worst_axis_1e-16_ohm_m2": 39.1}, "structure": {"cell": {"a": 4.602, "b": 4.637, "c": 11.762}, "sites": [["Sr", "2a", 0, 0, 0], ["Mg", "2b", 0, 0.5, 0.254], ["Al", "2a", 0, 0, 0.3808], ["Al", "2b", 0, 0.5, 0.7588], ["Sn", "2a", 0, 0, 0.611]], "relaxed_in": "r²SCAN", "starting_structure": "a calculated one from the Alexandria database"}, "ground_state": {"method": "r²SCAN", "program": "dft", "energy_above_hull_meV_per_atom": 84, "magnetic_order": "none"}, "notes_on_the_results": {"notes": ["The plasma frequency is 3.48 eV along b, 3.03 along a and 2.58 along c, with a root mean square of 3.05. On their own k-mesh, these sums have 0.30 states per eV and atom at the Fermi level.", "The resistivity times λ is 26.0 × 10⁻¹⁶ Ω m² along b, 31.0 along a and 39.1 along c, with a harmonic mean of 31.2."]}, "run_times": {"this_property": ["r²SCAN single point with band energies, 2 runs (5 atoms, 432 k-points): 31 s (bands at 110 k-points) and 47 s (bands at 258 k-points) on 4 vCPUs (Intel Xeon).", "r²SCAN single point with band energies, 8 runs (5 atoms, 432 k-points): from 13 s (bands at 674 k-points) to 49 s (bands at 1,805 k-points) on 16 vCPUs (Intel Xeon), summing to 3.5 min.", "BoltzTraP2, band interpolation and Boltzmann transport, 4 runs (5 atoms, 4 bands): from 5 s (110 irreducible k-points) to 19 s (1,805 irreducible k-points) on 4 vCPUs (AMD EPYC), summing to 40 s.", "BoltzTraP2, band interpolation and Boltzmann transport (5 atoms, 4 bands, 5,503 irreducible k-points): 94 s on 32 vCPUs (AMD EPYC).", "Together these used 1.9 vCPU-hours."]}}